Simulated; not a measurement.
{"material": "amorphous SiO₂/largely crystalline HfO₂ with an oxide layer of 75% Mo and 25% La", "family": "dipole layers between amorphous silica and largely crystalline hafnia", "design": {"dopant": "Mo", "codopant": "La", "share": 25}, "added_cations_1e14_per_cm2": {"La": 1.81, "Mo": 5.44}, "method": "Learned potentials made this structure. NEP89 quenched the two films, and PET-MAD relaxed them, and then, with every mass set to 25 u, melted the middle of the stack at 5000 K, held it at 3200 K for 4.5 ps, cooled it to 1400 K in 9 ps and then to 100 K, and relaxed it. r²SCAN at 500 eV (PAW, Γ point, dipole correction) then relaxed it for up to 12 steps, towards 0.12 eV/Å. Atoms tagged 0 stayed where the potentials put them, and those tagged 2 moved as one body. The undoped stacks' and crystalline oxides' values were calculated beforehand in the DFT code, with the same PAW files. A threshold shift is the vacuum step of a blank, which is the same stack with a layer of HfO₂, less this stack's.", "check_against_measurements": "This method missed its check: for six elements, differences between mean shifts were 0.32 V off, where 0.25 was allowed and predicting no change gives 0.44. That supports a large change's direction, and not its size. The other quantities are unchecked. No measured shift was compared for Mo.", "limits": "There is no silicon channel, gate metal or fixed charge, and the layer was put at the interface by hand. The potentials have no explicit long-range electrostatics. PET-MAD's energies favour large dipoles more than r²SCAN's do, so it probably exaggerates differences between layers. The slab's free faces can set its gap. The melt's height is fixed by an assumed volume for each oxide, which the added thickness mostly repeats.", "note": "This is one small glass. Its step scatters from glass to glass by 0.6 to 1.2 V, depending on the layer, so only the mean of many is a prediction. A state's shares are as the DFT code divides it among the atoms, and another division would give other shares.", "zero_of_the_shifts": "The blank only adds HfO₂ to HfO₂, which should shift nothing, yet its vacuum step lies 0.26 ± 0.05 V from that of the stack with no layer, for an unknown cause. So the zero of these shifts is unsure by about that much, and those from the blank were mostly more negative than the measured ones.", "threshold_shift_of_all_cells_V": {"mean": -0.326, "standard_error": 0.084, "cells": 125, "mean_from_the_stack_with_no_layer": -0.053}, "r2SCAN": {"vacuum_step_hafnia_less_silica_eV": -1.308, "slab_gap_eV": 2.734, "highest_filled_state_shares": {"O": 0.95, "Si": 0.0, "Hf": 0.05, "Mo": 0.0, "La": 0.0}, "lowest_empty_state_shares": {"O": 0.4, "Si": 0.01, "Hf": 0.01, "Mo": 0.58, "La": 0.0}, "threshold_shift_V": -0.236, "largest_force_left_eV_per_angstrom": 0.062, "dopants": {"La": {"effective_coordination_number": 6.09, "oxygen_bond_angstrom": 2.467, "share_of_its_oxygens_on_Si": 0.5, "share_of_its_oxygens_on_Hf": 0.25}, "Mo": {"effective_coordination_number": 3.9, "oxygen_bond_angstrom": 1.788, "share_of_its_oxygens_on_Si": 0.16, "share_of_its_oxygens_on_Hf": 0.48}}, "Si_O_Si_bridges": 42, "oxygens_on_one_Si": 12, "O_O_bonds": 0}, "structure_from_the_learned_potentials": {"cell_angstrom": [10.5, 10.5, 31.0], "elements": "O Si Si Si O O O Si O O O O O O O Si O O Si Si O O Si O O Si O O Si O Si O Si O Si O O O Si O O O O O Si Si O O O Si O O O O Si O O Si O O O O O Si O Si O Si Si Si O O O O O Hf O Hf O O Hf Hf Hf Hf Hf O O O Hf O O O O Hf O Hf O O O O O O O O O O O O O Hf O Hf Hf O Hf Hf O O O O Hf Hf O O O Hf O O Hf O Hf Hf Hf O O O Hf O O O O Hf O O O O O O Mo O O O O O O O O Mo Mo Mo Mo O O La O O Mo La O O O O O", "tags": "11101010011010101100010010001110100001111110111101101010100001010011101011112111111121212122222122121222122212212221111121112221112222112212212111111111111111111111111111111", "positions_angstrom": [[9.079, 6.59, 13.218], [6.05, 8.465, 10.465], [1.818, 9.393, 13.565], [6.634, 8.382, 7.698], [7.164, 5.007, 11.891], [3.826, 2.789, 9.013], [6.454, 0.356, 13.564], [9.465, 2.589, 8.465], [0.504, 2.255, 8.002], [0.608, 8.35, 13.374], [9.756, 8.038, 11.153], [0.215, 10.23, 7.959], [4.465, 8.757, 10.625], [9.564, 5.928, 6.278], [6.797, 9.042, 11.736], [0.152, 10.073, 6.324], [3.498, 0.028, 19.616], [8.671, 9.179, 13.416], [8.408, 1.641, 6.029], [4.251, 2.934, 7.473], [5.741, 6.997, 7.7], [1.485, 0.373, 12.934], [5.97, 5.375, 7.62], [7.142, 5.053, 6.557], [6.0, 6.863, 10.494], [5.689, 0.572, 6.291], [8.088, 7.968, 7.154], [10.138, 7.206, 8.588], [9.088, 2.043, 11.585], [10.089, 4.176, 13.913], [6.954, 5.574, 10.401], [8.391, 1.663, 7.663], [3.646, 3.243, 10.554], [6.766, 9.087, 9.14], [2.854, 0.858, 6.336], [1.548, 0.157, 5.664], [4.211, 0.313, 5.621], [1.177, 0.611, 10.17], [9.804, 6.795, 10.095], [8.498, 1.235, 18.031], [2.725, 4.58, 10.445], [0.653, 5.387, 18.713], [2.385, 7.166, 10.827], [4.683, 4.481, 7.174], [7.563, 10.093, 12.668], [3.591, 7.864, 11.654], [7.45, 4.579, 14.606], [9.149, 2.437, 10.027], [3.076, 2.492, 6.411], [3.334, 5.753, 13.632], [0.298, 5.645, 10.695], [6.43, 4.784, 9.056], [8.382, 6.125, 9.946], [9.149, 4.119, 8.069], [9.638, 8.051, 12.786], [2.651, 0.53, 7.947], [0.154, 2.208, 12.037], [9.586, 7.378, 7.055], [9.504, 0.503, 5.63], [8.792, 3.213, 5.63], [6.974, 1.133, 5.44], [5.006, 3.332, 11.346], [6.045, 9.573, 6.785], [1.413, 1.29, 11.594], [5.433, 1.809, 7.327], [8.686, 4.574, 6.575], [8.425, 0.587, 11.71], [4.695, 9.995, 18.595], [1.831, 5.68, 11.188], [1.196, 0.878, 8.58], [4.222, 6.665, 12.598], [10.424, 8.464, 6.158], [10.232, 2.798, 19.874], [8.78, 5.338, 20.974], [1.398, 2.666, 21.874], [10.309, 9.152, 21.451], [10.214, 1.356, 23.745], [3.25, 4.048, 21.417], [4.963, 7.851, 21.805], [8.437, 8.26, 21.934], [5.122, 1.49, 20.433], [10.242, 3.979, 21.494], [1.411, 1.431, 20.031], [6.614, 9.157, 21.326], [6.714, 5.134, 25.133], [1.678, 2.584, 18.263], [4.965, 9.086, 25.498], [5.077, 2.852, 21.972], [4.965, 7.718, 24.027], [3.002, 6.609, 14.992], [3.209, 3.884, 23.548], [6.713, 6.602, 23.739], [10.217, 3.884, 23.55], [10.213, 5.133, 25.136], [3.211, 1.355, 23.742], [8.43, 1.701, 19.976], [4.96, 3.837, 25.498], [1.466, 9.083, 25.499], [2.253, 9.462, 15.106], [10.212, 6.603, 23.743], [3.225, 5.358, 19.755], [1.465, 3.836, 25.51], [1.462, 1.026, 25.56], [8.463, 1.03, 25.559], [5.376, 8.757, 19.445], [8.46, 6.281, 25.557], [6.72, 3.882, 23.55], [4.964, 1.028, 25.552], [4.941, 5.261, 21.515], [4.964, 2.468, 24.026], [6.721, 9.132, 23.544], [3.241, 9.291, 21.384], [1.463, 7.718, 24.025], [1.462, 6.28, 25.557], [8.464, 7.72, 24.025], [5.224, 0.071, 15.248], [3.297, 2.455, 20.22], [1.065, 10.495, 18.502], [1.591, 10.405, 21.429], [1.403, 5.199, 21.547], [10.213, 10.38, 25.13], [1.53, 6.576, 20.113], [7.094, 9.911, 16.115], [6.687, 6.06, 19.974], [3.215, 6.604, 23.743], [6.716, 10.383, 25.129], [10.216, 9.132, 23.543], [7.119, 0.498, 20.884], [6.766, 4.322, 21.394], [8.473, 2.861, 21.883], [1.463, 2.471, 24.034], [8.465, 2.472, 24.032], [3.212, 10.379, 25.129], [8.468, 3.838, 25.509], [9.814, 0.339, 20.55], [4.893, 10.443, 21.742], [3.212, 5.132, 25.134], [6.717, 1.354, 23.74], [10.234, 7.625, 20.013], [4.965, 6.28, 25.56], [8.467, 9.086, 25.5], [4.734, 6.711, 19.989], [3.213, 9.131, 23.542], [4.43, 6.991, 17.476], [1.93, 5.441, 12.808], [6.352, 1.875, 15.869], [3.015, 7.888, 19.902], [3.079, 8.958, 12.7], [3.588, 7.868, 16.233], [10.02, 9.522, 16.434], [4.792, 8.558, 15.032], [3.906, 4.314, 14.032], [1.474, 7.908, 21.9], [4.034, 1.466, 14.504], [8.228, 2.961, 12.568], [2.727, 2.211, 11.514], [5.662, 0.782, 18.596], [8.451, 6.852, 19.616], [1.093, 10.029, 16.776], [0.745, 3.939, 17.583], [8.588, 4.782, 13.342], [8.634, 6.351, 18.04], [9.682, 3.508, 17.08], [5.765, 2.962, 13.43], [1.648, 4.302, 16.099], [1.252, 1.131, 16.012], [7.87, 0.992, 16.343], [1.991, 2.714, 14.443], [4.221, 9.778, 17.059], [9.018, 1.321, 15.134], [6.689, 2.979, 19.945], [7.767, 8.47, 19.544], [2.065, 8.265, 17.19]]}, "structure_after_r2SCAN": {"cell_angstrom": [10.5, 10.5, 31.0], "elements": "O Si Si Si O O O Si O O O O O O O Si O O Si Si O O Si O O Si O O Si O Si O Si O Si O O O Si O O O O O Si Si O O O Si O O O O Si O O Si O O O O O Si O Si O Si Si Si O O O O O Hf O Hf O O Hf Hf Hf Hf Hf O O O Hf O O O O Hf O Hf O O O O O O O O O O O O O Hf O Hf Hf O Hf Hf O O O O Hf Hf O O O Hf O O Hf O Hf Hf Hf O O O Hf O O O O Hf O O O O O O Mo O O O O O O O O Mo Mo Mo Mo O O La O O Mo La O O O O O", "tags": "11101010011010101100010010001110100001111110111101101010100001010011101011112111111121212122222122121222122212212221111121112221112222112212212111111111111111111111111111111", "positions_angstrom": [[9.172, 6.685, 13.209], [6.082, 8.513, 10.483], [1.815, 9.581, 13.554], [6.634, 8.382, 7.698], [7.201, 5.076, 11.914], [3.826, 2.789, 9.013], [6.561, 0.556, 13.455], [9.465, 2.589, 8.465], [0.504, 2.255, 8.002], [0.635, 8.508, 13.338], [9.72, 8.141, 11.131], [0.215, 10.23, 7.959], [4.513, 8.869, 10.612], [9.564, 5.928, 6.278], [6.854, 9.155, 11.707], [0.152, 10.073, 6.324], [3.797, 0.999, 19.351], [8.673, 9.246, 13.439], [8.408, 1.641, 6.029], [4.251, 2.934, 7.473], [5.741, 6.997, 7.7], [1.458, 0.562, 12.961], [5.97, 5.375, 7.62], [7.142, 5.053, 6.557], [6.018, 6.909, 10.518], [5.689, 0.572, 6.291], [8.088, 7.968, 7.154], [10.138, 7.206, 8.588], [9.175, 2.131, 11.576], [10.232, 4.264, 13.846], [6.951, 5.601, 10.401], [8.391, 1.663, 7.663], [3.635, 3.368, 10.51], [6.766, 9.087, 9.14], [2.854, 0.858, 6.336], [1.548, 0.157, 5.664], [4.211, 0.313, 5.621], [1.222, 0.668, 10.181], [9.79, 6.862, 10.111], [8.723, 1.928, 17.852], [2.637, 4.652, 10.424], [1.051, 6.168, 18.364], [2.437, 7.274, 10.829], [4.683, 4.481, 7.174], [7.643, 10.198, 12.631], [3.6, 8.048, 11.65], [7.631, 4.727, 14.616], [9.12, 2.472, 10.013], [3.076, 2.492, 6.411], [3.428, 6.022, 13.698], [0.306, 5.778, 10.797], [6.43, 4.784, 9.056], [8.391, 6.142, 9.956], [9.149, 4.119, 8.069], [9.666, 8.164, 12.771], [2.651, 0.53, 7.947], [0.247, 2.403, 11.926], [9.586, 7.378, 7.055], [9.504, 0.503, 5.63], [8.792, 3.213, 5.63], [6.974, 1.133, 5.44], [4.992, 3.64, 11.254], [6.045, 9.573, 6.785], [1.473, 1.412, 11.576], [5.433, 1.809, 7.327], [8.686, 4.574, 6.575], [8.614, 0.64, 11.733], [4.924, 10.868, 18.32], [1.861, 5.809, 11.221], [1.196, 0.878, 8.58], [4.281, 6.936, 12.651], [10.424, 8.464, 6.158], [10.635, 3.834, 19.552], [9.144, 6.35, 20.682], [1.789, 3.698, 21.558], [10.717, 10.143, 21.122], [10.607, 2.404, 23.424], [3.604, 5.048, 21.073], [5.378, 8.872, 21.523], [8.836, 9.293, 21.607], [5.488, 2.481, 20.063], [10.63, 5.032, 21.176], [1.778, 2.362, 19.786], [6.993, 10.174, 21.013], [7.107, 6.183, 24.812], [1.848, 3.169, 17.871], [5.358, 10.135, 25.177], [5.455, 3.839, 21.62], [5.358, 8.767, 23.706], [3.182, 6.925, 15.064], [3.602, 4.933, 23.226], [7.106, 7.651, 23.418], [10.61, 4.932, 23.229], [10.606, 6.182, 24.815], [3.604, 2.404, 23.421], [8.818, 2.722, 19.684], [5.354, 4.886, 25.177], [1.859, 10.132, 25.178], [2.258, 9.626, 15.097], [10.606, 7.652, 23.422], [3.621, 6.32, 19.421], [1.858, 4.885, 25.189], [1.856, 2.074, 25.239], [8.856, 2.078, 25.238], [5.727, 9.718, 19.17], [8.853, 7.33, 25.236], [7.114, 4.93, 23.229], [5.358, 2.076, 25.231], [5.307, 6.254, 21.226], [5.357, 3.517, 23.705], [7.114, 10.18, 23.223], [3.614, 10.271, 21.109], [1.856, 8.766, 23.704], [1.855, 7.328, 25.236], [8.857, 8.769, 23.704], [5.353, 0.494, 15.124], [3.648, 3.462, 19.859], [1.349, 11.048, 18.521], [1.981, 11.418, 21.226], [1.759, 6.24, 21.126], [10.606, 11.429, 24.809], [1.919, 7.558, 19.608], [7.147, 10.377, 16.197], [7.066, 7.017, 19.662], [3.608, 7.652, 23.422], [7.109, 11.432, 24.808], [10.609, 10.181, 23.222], [7.465, 1.508, 20.497], [7.135, 5.308, 21.065], [8.846, 3.886, 21.559], [1.856, 3.519, 23.713], [8.858, 3.521, 23.711], [3.606, 11.428, 24.808], [8.862, 4.886, 25.188], [10.204, 1.417, 20.36], [5.273, 11.465, 21.402], [3.605, 6.181, 24.813], [7.11, 2.403, 23.418], [10.602, 8.555, 19.699], [5.358, 7.329, 25.239], [8.86, 10.135, 25.179], [5.122, 7.67, 19.698], [3.606, 10.18, 23.221], [4.778, 7.67, 17.369], [2.048, 5.631, 12.852], [6.48, 2.319, 15.584], [3.43, 8.852, 19.655], [3.045, 9.184, 12.624], [3.731, 8.325, 16.148], [10.174, 9.898, 16.658], [4.848, 9.006, 14.906], [4.043, 4.61, 14.098], [1.854, 8.926, 21.576], [4.122, 1.781, 14.321], [8.327, 3.066, 12.551], [2.812, 2.299, 11.501], [5.88, 1.66, 18.173], [8.808, 7.844, 19.302], [1.265, 10.408, 16.855], [0.866, 4.626, 17.393], [8.721, 4.88, 13.319], [9.034, 7.313, 17.738], [9.726, 4.32, 17.057], [5.847, 3.275, 13.301], [1.61, 4.844, 15.804], [1.401, 1.4, 15.911], [7.935, 1.467, 16.288], [2.085, 3.026, 14.385], [4.276, 10.401, 16.901], [9.115, 1.574, 15.078], [7.058, 3.968, 19.595], [8.114, 9.457, 19.218], [2.258, 8.654, 17.306]]}, "run_times": ["melt and quench of 2 cells with the learned potential PET-MAD, 64 runs (173 atoms): 2,351 to 5,609 s each on 4 vCPUs (AMD EPYC, Intel Xeon).", "r²SCAN relaxation, 127 runs (173 atoms): 161 to 933 s each on 16 vCPUs (AMD EPYC, Intel Xeon).", "HSE06 single point, 4 runs (173 atoms): 524 to 1,061 s each on 16 vCPUs (AMD EPYC, Intel Xeon)."]}